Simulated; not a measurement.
{"formula": "Ba2Ag2S3", "space_group": "C2/m", "property": "orbital make-up of the electronic states", "method": {"name": "r²SCAN+rVV10, with Löwdin's projections of the states", "program": "our DFT code", "known_error": "In our tests on 61 crystals, our DFT code and VASP agreed within 0.05 eV on a centre and 1 point on a share nine times in ten, but another choice of orbitals often changes a share by 10 to 60% of itself, and typically moves a centre by 0.1 eV, or by 0.3 for an early metal's d and 0.7 for a metal's p."}, "notes": ["Our DFT code projects the states on free atoms' orbitals, made orthogonal by Löwdin's method, and our own script averages over energy, so counts and shares are approximate.", "A shell's centre is the mean energy of the middle 80% of its filled states, over all its element's atoms, and its marks are the means around their 10% and 90% points. Its count includes its share of the bonds, so a formally empty shell has one too.", "Energies are from the valence-band top, and states are counted down to −12 eV, or −17 for Ba 5p and S 3p. A shell may have gaps between its marks, so its centre is a mean and needn't be a level. Weight in a distant band can pull a mark far out, and the centre too.", "The shares of the highest filled and the lowest empty state are means over any states that are degenerate with them. Those within 0.3 eV can differ, since a flatter band nearby can outweigh that state.", "The empty d shell of Ba is projected on for the shares, and not for the counts.", "The d shell of Ba is wide enough to take in part of the neighbours' states, so its weight in the filled states can be too high.", "These states are calculated without spin–orbit coupling, which would split Ba 5p.", "The remaining notes are on the crystal's structure and ground state.", "r²SCAN+rVV10 puts Cu's and Ag's filled d levels too high, so such a compound's gap is typically 0.6 to 1.1 eV too narrow, and can close."], "caution": "Some of these results are doubtful; see the notes after them.", "values": {"filled_shells": {"Ag 4d": {"electrons_per_atom": 9.9, "centre_eV": -3.58, "lower_mark_eV": -4.5, "upper_mark_eV": -1.6}, "Ba 5p": {"electrons_per_atom": 6.0, "centre_eV": -12.69, "lower_mark_eV": -13.5, "upper_mark_eV": -11.5}, "S 3p": {"electrons_per_atom": 5.3, "centre_eV": -2.19, "lower_mark_eV": -4.5, "upper_mark_eV": -0.6}}, "shares_within_0.3_eV_of_the_valence_band_top_percent": {"S 3p": 67, "Ag 4d": 25, "Ba 5d": 4, "the rest": 3}, "shares_within_0.3_eV_of_the_conduction_band_bottom_percent": {"Ba 5d": 31, "S 3p": 17, "Ag 4d": 1, "the rest": 51}, "shares_of_the_highest_filled_state_percent": {"S 3p": 71, "Ag 4d": 25, "Ba 5d": 2, "the rest": 3}, "shares_of_the_lowest_empty_state_percent": {"S 3p": 17, "Ba 5d": 8, "Ag 4d": 2, "the rest": 73}}, "structure": {"cell": {"a": 12.314, "b": 4.209, "c": 7.682, "beta": 118.16}, "sites": [["Ag", "4i", 0.2298, 0, 0.1089], ["Ba", "4i", 0.4367, 0, 0.6799], ["S", "2a", 0, 0, 0], ["S", "4i", 0.1712, 0, 0.6834]], "relaxed_in": "r²SCAN+rVV10", "starting_structure": "a calculated one from the Alexandria database"}, "ground_state": {"method": "r²SCAN+rVV10", "program": "our DFT code", "energy_above_hull_meV_per_atom": 44, "magnetic_order": "none"}, "notes_on_the_results": {"notes": ["The highest energy at which Ba 5p holds most of the states is −12.34 eV, with no empty range between that and the next filled states.", "The rest of the states lies in shells that aren't named, such as most elements' outer s, or in no orbital, as between the atoms. At the conduction-band bottom it is so large that the named shells are a poor description. Most metals' empty p shells aren't projected on, so their neighbours' counts and shares take in part of that weight."]}, "run_times": {"this_property": ["Our DFT code, r²SCAN+rVV10 single point with density of states, 2 runs (7 atoms, 7×7×7 k-mesh, 15×15×15 k-mesh for the density of states): 43 to 52 s each on 16 vCPUs (AMD EPYC).", "Of these, the runs added for the analysis of the shells (methods run: r²SCAN+rVV10) used 11 vCPU-minutes.", "Of these, the runs added for the analysis of the band edges (methods run: r²SCAN+rVV10) used 14 vCPU-minutes.", "A calculation may also rest on runs that weren't added for it."]}}